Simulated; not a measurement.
{"formula": "BaSiO3", "space_group": "R-3m", "property": "point defect", "of": {"defect": "N on O's site", "site": ["O", "9e", 0.5, 0, 0]}, "method": {"name": "HSE06 supercell at one k-point, with the atoms held where r²SCAN left them after a search in PBEsol, and corrected for its size", "program": "VASP 6.6.1, with our DFT code for the band gap and the permittivities, and pydefect 0.10.1 for the correction"}, "notes": ["Charges from +1 to −1 were calculated, in a supercell of 90 atoms whose images lie 10.8 Å apart. There, at one mean-value k-point, away from Γ, VASP relaxed twelve defect structures with PBEsol, and then, with r²SCAN, the best at each charge that the defect held. A relaxation stops, often at its first step in the second functional, once it is predicted to gain under 4 meV more in the first or 8 meV in the second, and that gain is counted. One that runs out of steps may have up to 50 meV left. The size correction (after Kumagai and Oba) uses a static permittivity of 17 to 27 by axis. Of two sites it is on the one that is lowest at a charge of −1, by 0.91 eV in PBEsol. Its other charges were started only there, and on another site its levels may differ.", "Each charge's spin was chosen at a k-point that splits degenerate levels, and in PBEsol unless another came close there, so a higher one may be the true one. Only the nearest neighbours are listed, so longer bonds may be left out.", "The remaining notes are on the crystal's structure and ground state.", "A real form can lie above another if it is made at high pressure or temperature. DFT can also misrank two forms, as r²SCAN puts rutile above anatase, and hcp Co above bcc.", "The gap in r²SCAN is typically 20 to 30% too narrow, by our tests."], "caution": "Some of these results are doubtful; see the notes after them.", "values": {"host_band_gap_eV": 5.31, "stable_charges": [1, 0, -1], "transition_levels": [{"charges": "+1/0", "above_valence_band_eV": 0.94, "below_conduction_band_eV": 4.37}, {"charges": "0/-1", "above_valence_band_eV": 1.65, "below_conduction_band_eV": 3.66}]}, "structure": {"cell": {"a": 5.552, "c": 19.967}, "sites": [["Ba", "3a", 0, 0, 0], ["Ba", "6c", 0, 0, 0.2135], ["Si", "3b", 0, 0, 0.5], ["Si", "6c", 0, 0, 0.3806], ["O", "9e", 0.5, 0, 0], ["O", "18h", 0.1413, 0.8587, 0.5583]], "relaxed_in": "r²SCAN", "starting_structure": "a calculated one from the Materials Project"}, "ground_state": {"method": "r²SCAN", "program": "our DFT code", "energy_above_hull_meV_per_atom": 256, "magnetic_order": "none"}, "notes_on_the_results": {"notes": ["VASP then ran HSE06 on three of the defect's structures and on the perfect cell, with the atoms held. Those are the states that were stable in r²SCAN or might become so, and the hybrid hasn't tested any other charge. The valence-band top is the perfect cell's highest level, moved by r²SCAN's step from its k-point to the true top, and the gap of 5.3 eV is HSE06's by our DFT code.", "As the Fermi level rises through the gap, the defect's charge goes from +1 to 0, then −1. (+1/0) lies 0.94 eV above the valence-band top and 4.37 eV below the conduction-band bottom. (0/−1) lies 1.65 eV above the valence-band top and 3.66 eV below the conduction-band bottom.", "Counting from the valence-band top, the study from r²SCAN's energies, in the same gap, has (+1/0) at 1.10 eV; (0/−1) at 1.80 eV.", "At a charge of −1, it has 2 Si at 1.75 Å, where O had 2 Si at 1.86 Å. At a charge of 0, with one unpaired electron and 75% of the atoms' spin on one N, it has 2 Si at 1.88 Å and 2 Ba at 2.79 Å, where O had 2 Si at 1.86 Å and 2 Ba at 2.78 Å. At a charge of +1, with two unpaired electrons and 73% of the atoms' spin on one N, it has 2 Si at 1.99 Å and 2 Ba at 2.82 Å, where O had 2 Si at 1.86 Å and 2 Ba at 2.78 Å.", "HSE06 often makes so wide a gap too narrow, by a few tenths of an eV or, in the widest, by over 2 eV, so levels may lie further from one edge or both than is given, and one just inside the true gap may be missed.", "The remaining notes are on the crystal's structure and ground state.", "The crystal lies 256 meV per atom above another structure of this formula, one from the Materials Project in space group C2/c."], "on_the_method": {"known_error": "Only two deep acceptors' levels were checked, which were 0.06 and 0.13 eV deeper than measured."}}, "run_times": {"this_property": ["Our DFT code, r²SCAN single point (15 atoms, 4×4×4 k-mesh): 9 s on 4 vCPUs (AMD EPYC).", "Our DFT code, HSE06 single point with band energies (15 atoms, 36 k-points, bands at 1 k-point): 25 s on 16 vCPUs (AMD EPYC).", "Our DFT code, r²SCAN single point with band energies (15 atoms, 128 k-points, bands at 4 k-points): 8 s on 4 vCPUs (AMD EPYC).", "Our DFT code, r²SCAN DFPT Γ-point phonons, permittivity and Born charges with their ground state (15 atoms, 4×4×4 k-mesh, further k-points of its own for the field's response): 27 s on 16 vCPUs (AMD EPYC).", "pydefect, finite-size charge corrections, 13 runs: 2 to 3 s each on 4 vCPUs, summing to 35 s.", "Its runs, timed or not, include those on the perfect crystal, and the semilocal search for the defect's structures."]}}